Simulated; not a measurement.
{"step": "H in the O vacancy → the vacancy + H on a nearby anion, in a cell of charge +1", "site": "a vacancy of O", "place": "1.4 Å into the amorphous InGaZn₄O₇ from interface 2, amorphous InGaZn₄O₇ over amorphous Al₂O₃", "stack": "amorphous Al₂O₃ on amorphous InGaZn₄O₇", "series": ["the reactions of one O vacancy (at O226, a vacancy of O) in a stack of amorphous Al₂O₃ on amorphous InGaZn₄O₇, by the reagent", "the step H in the O vacancy → the vacancy + H on a nearby anion, in a cell of charge +1, at the O vacancy of amorphous InGaZn₄O₇ in a stack of amorphous Al₂O₃ on amorphous InGaZn₄O₇, by its depth at interface 2, amorphous InGaZn₄O₇ over amorphous Al₂O₃"], "model": "The clean cell has 273 atoms and is 11.0 × 11.0 Å in the plane. It repeats 14 Å of amorphous InGaZn₄O₇ and 11 Å of amorphous Al₂O₃, with no vacuum. The periodic stack has 14 Å of amorphous InGaZn₄O₇ and 11 Å of amorphous Al₂O₃, with two abrupt interfaces and no hydrogen. Both glasses were melted and quenched together, with walls to keep their cations from mixing, on the learned potential NEP89, and then annealed on the learned potential PET-MAD, while a restraint kept the layers from polarising along the normal. This one was chosen from 10 that r²SCAN relaxed, by their energies, gaps, built-in fields and odd coordinations. r²SCAN aged it by keeping whichever of 490 local disturbances lowered it, and relaxed its atoms and its period at a fixed area. The disorder of so small a cell leaves a built-in field of about 0.6 V/nm in the amorphous Al₂O₃, in r²SCAN. It is one model of many possible local structures.", "method": "Plane-wave PAW DFT in our DFT code, with waves that fade out about a cutoff of 510 eV and end at 561, the one k-point (¼, ¼, ¼) and 0.01 eV of Gaussian smearing. A model of springs sketched routes for this step, with its possible partners and the sides from which they meet. A learned potential followed those, and proposed 4 routes. The meta-GGA r²SCAN took a single point at each one's top, and relaxed the ends of the lowest 3, with all atoms free in a fixed lattice. It ran a climbing-image nudged elastic band of five inner images on 2 of them, and the one with about the lowest top is given, with a preference for the named bonds and for low ends. The screened hybrid HSE06 then relaxed that route's ends and band again. The values in the double range-separated hybrid HISS are single points on HSE06's structures. A charge's periodic images are removed by this study's own solution of Komsa and Pasquarello's model for layered dielectrics. A band edge is the bulk's in the same functional, lined up by the potential in its layer. Every functional's start, top and end were solved with a search for lower electronic states. This is one step at one site of one model, and another mechanism can be lower. The energies have no vibrations, tunnelling or temperature.", "known_errors": "Against 10 measured activation energies of H₂'s reaction with dangling bonds and of the H's loss, with zero-point terms, HSE06 was 0.35 eV off on average (16% of their size). That missed our marks, but beat predicting no change between like cases. The others' mean misses were: HISS 0.36 eV (17%), r²SCAN 0.39 eV (18%). At the Si and Ge of a channel, its barriers counted from H₂ in the gas were on average 0.33 eV too low (21%), and its energies to free an H atom 0.48 eV too high (18%). Some of the measured barriers count from H₂ dissolved in the oxide, which could move that first error by 0.1 eV (6%) either way. Those are all in Si, SiGe, SiC or SiO₂, and no other material's, passivant's or step's energy was checked. In 162 cases drawn at random, a wider search from another seed found a top over 0.1 eV lower in r²SCAN for 11, by up to 1.05 eV (65% of its barrier). In 124 cases, VASP's r²SCAN barrier on the same structures differed by 0.01 eV on average (0.9%).", "notes": ["In r²SCAN another route's end, with the products placed otherwise, lies 0.09 eV under this one's, so the barrier from there is that much higher."], "conventions": "The reaction energy is the end's less the start's. Each is this route's own local minimum, with the reactants or the products side by side, and their lowest form can lie well under it. Atoms keep their numbers in the clean stack, but for added ones and the site's own H, which follow those, and z runs across the layers. Each near atom is given in one periodic image, so a bond may cross the cell's edge. An IAO charge is an atom's charge in our DFT code's intrinsic atomic orbitals. This thin cell's gap is wider than the bulk's, so it can hold a carrier on atoms that it would leave in a thick layer.", "bonds_in_HSE06": {"broken": ["Zn26–H274", "Zn59–H274"], "formed": ["Zn26–Zn59", "O135–H274"]}, "barrier_eV": {"HSE06": 1.74, "HISS": 2.01, "r²SCAN": 1.69}, "reverse_barrier_eV": {"HSE06": 0.88, "HISS": 0.92, "r²SCAN": 0.77}, "reaction_energy_eV": {"HSE06": 0.87, "HISS": 1.09, "r²SCAN": 0.92}, "agreement_of_the_functionals": {"spread_of_the_barrier": "0.32 eV, or 18% of HSE06's barrier", "all_give_the_reaction_energy_one_sign": true}, "paths": {"HSE06": {"distance_along_it_angstrom": [0.0, 0.14, 0.71, 1.39, 1.96, 2.61, 3.16], "uncorrected_energy_eV": [0.0, 0.01, 0.09, 0.76, 1.73, 0.95, 0.84], "lengths_angstrom": {"In20–H274": [2.69, 2.78, 2.58, 2.48, 2.37, 2.47, 2.56], "Zn26–Zn59": [2.99, 3.04, 2.92, 2.72, 2.62, 2.57, 2.59], "Zn26–H274": [1.77, 1.74, 1.76, 1.76, 2.0, 2.49, 2.68], "Zn59–H274": [1.71, 1.68, 1.7, 1.88, 2.28, 2.76, 3.04], "O135–H274": [3.05, 3.11, 2.72, 2.08, 1.39, 0.98, 0.97]}}, "r²SCAN": {"distance_along_it_angstrom": [0.0, 0.57, 1.19, 1.79, 2.22, 2.56, 3.01], "uncorrected_energy_eV": [0.0, 0.11, 0.71, 1.67, 1.13, 0.94, 0.89], "lengths_angstrom": {"In20–H274": [2.67, 2.55, 2.46, 2.36, 2.4, 2.48, 2.57], "Zn26–Zn59": [2.98, 2.88, 2.68, 2.57, 2.53, 2.53, 2.55], "Zn26–H274": [1.75, 1.75, 1.74, 1.97, 2.3, 2.52, 2.68], "Zn59–H274": [1.69, 1.68, 1.86, 2.3, 2.63, 2.82, 3.05], "O135–H274": [3.04, 2.69, 2.12, 1.39, 1.01, 0.98, 0.98]}}}, "hydrogen's_vibrations_in_r²SCAN": {"moving_atoms_with_all_others_held": ["H274"], "harmonic_modes_per_cm": {"start": [562, 1001, 1421], "top": ["1340i", 954, 1057], "end": [728, 1020, 3409]}, "zero_point_energy_to_add_eV": {"barrier": {"H": -0.06, "D": -0.043}, "reverse_barrier": {"H": -0.195, "D": -0.138}, "reaction_energy": {"H": 0.135, "D": 0.095}}}, "rates": {"about": "Estimates as (kT/h) exp(−barrier/kT), with any zero-point term above, and with no entropy or tunnelling. They are for atoms that already lie as at that end, so the supply of a reactant isn't in them. A barrier under 0.15 eV has none, nor has a path with no top between its ends, or an end that is held or that lies over a dip. The isotope ratio is from the harmonic partition functions of the modes above. An error of 0.1 eV is a factor of 18 at 125 °C, and of 6 at 400 °C.", "forward at 125 °C": {"log10_per_second": {"HSE06": -8.3, "HISS": -11.8, "r²SCAN": -7.7}, "spread_in_decades": 4.1, "rate_over_that_with_D_for_every_moving_H": 1.8}, "forward at 400 °C": {"log10_per_second": {"HSE06": 0.6, "HISS": -1.5, "r²SCAN": 0.9}, "spread_in_decades": 2.4, "rate_over_that_with_D_for_every_moving_H": 1.6}, "reverse at 125 °C": {"log10_per_second": {"HSE06": 4.2, "HISS": 3.7, "r²SCAN": 5.6}, "spread_in_decades": 1.9, "rate_over_that_with_D_for_every_moving_H": 5.5}, "reverse at 400 °C": {"log10_per_second": {"HSE06": 8.0, "HISS": 7.7, "r²SCAN": 8.8}, "spread_in_decades": 1.1, "rate_over_that_with_D_for_every_moving_H": 2.8}}, "electrons_in_HSE06": {"gap of amorphous InGaZn₄O₇, eV": 2.47, "start": {"iao_charges": {"H274": -0.53, "Zn59": 1.43, "Zn26": 1.48, "In20": 1.23, "In17": 1.14, "O135": -0.88}}, "top": {"iao_charges": {"H274": -0.05, "Zn59": 1.24, "Zn26": 1.28, "In20": 1.17, "In17": 1.11, "O135": -0.84}, "localised orbitals over the valence edge of amorphous InGaZn₄O₇": [{"eV": 0.38, "spin": "both", "filling": 1.0, "largest_shares": {"H274": 0.21, "O135": 0.15, "Zn59": 0.12, "Zn26": 0.12}}]}, "end": {"iao_charges": {"H274": 0.36, "Zn59": 1.14, "Zn26": 1.2, "In20": 0.99, "In17": 1.06, "O135": -0.75}, "localised orbitals over the valence edge of amorphous InGaZn₄O₇": [{"eV": 0.86, "spin": "both", "filling": 1.0, "largest_shares": {"Zn59": 0.21, "Zn26": 0.18, "H274": 0.06, "In20": 0.06}}, {"eV": 3.7, "spin": "both", "filling": 0.0, "largest_shares": {"In20": 0.22, "Zn26": 0.07, "O139": 0.05, "Zn59": 0.04}}]}}, "ends_in_HSE06": {"start": [{"atom": "H274", "bonds_angstrom": {"Zn59": 1.706, "Zn26": 1.766}, "bond_angles_degrees": [119.0]}, {"atom": "Zn59", "bonds_angstrom": {"H274": 1.706, "O97": 1.931, "O95": 1.964, "O251": 1.969}, "bond_angles_degrees": [90.0, 108.4, 110.8, 112.7, 114.1, 120.0]}, {"atom": "Zn26", "bonds_angstrom": {"H274": 1.766, "O141": 1.916, "O267": 1.928, "O84": 2.16}, "bond_angles_degrees": [74.9, 90.4, 104.0, 114.5, 125.3, 143.5]}, {"atom": "In20", "bonds_angstrom": {"O109": 2.092, "O139": 2.102, "O135": 2.162, "O240": 2.321, "O120": 2.338}}, {"atom": "In17", "bonds_angstrom": {"O260": 2.048, "O139": 2.073, "O75": 2.111, "O84": 2.12, "O240": 2.159}}, {"atom": "O135", "bonds_angstrom": {"Al152": 1.757, "Al154": 1.858, "In20": 2.162}, "bond_angles_degrees": [98.6, 120.6, 140.7]}], "end": [{"atom": "H274", "bonds_angstrom": {"O135": 0.973}}, {"atom": "Zn59", "bonds_angstrom": {"O97": 1.965, "O95": 2.042, "O251": 2.068, "Zn26": 2.588}, "bond_angles_degrees": [85.9, 93.7, 102.7, 103.8, 104.3, 158.4]}, {"atom": "Zn26", "bonds_angstrom": {"O141": 1.977, "O267": 1.995, "O84": 2.245, "Zn59": 2.588}, "bond_angles_degrees": [72.0, 83.4, 115.2, 118.0, 133.8, 144.5]}, {"atom": "In20", "bonds_angstrom": {"O139": 2.098, "O109": 2.108, "O120": 2.242, "O240": 2.273, "O135": 2.487}}, {"atom": "In17", "bonds_angstrom": {"O260": 2.041, "O139": 2.081, "O84": 2.115, "O75": 2.116, "O240": 2.184}}, {"atom": "O135", "bonds_angstrom": {"H274": 0.973, "Al152": 1.845, "Al154": 1.973, "In20": 2.487}, "bond_angles_degrees": [83.3, 95.8, 97.0, 98.9, 126.4, 135.9]}]}, "near_atoms_in_HSE06_angstrom": {"start": {"H274": [-0.06, 0.77, 1.19], "O135": [0.92, -0.64, -1.33], "Zn26": [-0.59, 2.19, 0.28], "Zn59": [-1.15, 0.04, 2.28], "In20": [1.96, -0.89, 0.55], "Al154": [0.37, 0.69, -2.5], "O113": [0.01, -2.56, 0.15], "O267": [0.17, 2.33, -1.49], "O223": [-1.38, 0.3, -2.4], "Al152": [0.46, -2.31, -1.59], "Zn58": [-2.0, -2.12, 0.0], "O95": [-2.61, -0.91, 1.37], "O240": [2.96, 1.17, 0.17], "O254": [2.04, 1.35, -2.54], "O84": [1.35, 3.11, 0.56], "O141": [-2.45, 2.36, 0.71], "O139": [2.24, -0.09, 2.48], "O97": [-0.66, -1.59, 3.19], "In17": [2.27, 1.94, 2.07], "O221": [-0.86, -2.44, -2.75], "O109": [3.52, -1.82, -0.48], "O120": [2.26, -2.69, 2.02], "O251": [-1.76, 1.41, 3.57], "O129": [1.98, -3.16, -2.15], "Al169": [3.41, -1.99, -2.26], "O100": [2.79, -1.01, -3.54]}, "top, those over 0.1 Å from the start": {"H274": [0.0, 0.0, 0.0], "O135": [0.7, -0.58, -1.05], "Zn26": [-0.57, 1.9, 0.27], "Zn59": [-1.0, 0.02, 2.05], "In20": [2.12, -0.83, 0.66], "O113": [-0.09, -2.74, 0.14], "Al152": [0.41, -2.33, -1.51], "Zn58": [-2.06, -2.2, 0.05], "O254": [2.04, 1.21, -2.41], "O139": [2.32, -0.04, 2.57], "O251": [-1.67, 1.35, 3.48]}, "end, those over 0.1 Å from the start": {"H274": [0.0, -0.43, -0.74], "O135": [0.74, -0.61, -1.35], "Zn26": [-0.51, 1.95, 0.38], "Zn59": [-0.94, 0.07, 2.11], "In20": [2.04, -0.83, 0.75], "Al154": [0.32, 0.84, -2.61], "Al152": [0.44, -2.42, -1.62], "O139": [2.56, -0.01, 2.61]}}, "other_routes_in_r²SCAN": ["Its top lies 0.15 eV over the given one's."], "run_times": ["r²SCAN relaxation in our DFT code (273 atoms): 41 s on 16 vCPUs (AMD EPYC).", "r²SCAN single point with a search for lower states in our DFT code, 4 runs (273 atoms): 156 to 312 s each on 16 vCPUs (AMD EPYC, Intel Xeon).", "sketches of the reaction's routes from a model of springs: 5 s on 2 vCPUs (AMD EPYC).", "searches for saddles and their ends with a learned potential, and not DFT (273 atoms): 30 s on one shared H100.", "r²SCAN single point in our DFT code, 4 runs (273 atoms): 49 to 72 s each on 16 vCPUs (AMD EPYC, Intel Xeon).", "r²SCAN relaxation of a reaction's end in our DFT code, 6 runs (273 atoms): 97 to 157 s each on 16 vCPUs (Intel Xeon).", "r²SCAN elastic band in our DFT code, 2 runs (273 atoms): 812 to 1,103 s each on 16 vCPUs (Intel Xeon).", "HSE06 relaxation in our DFT code (273 atoms): 400 s on 16 vCPUs (AMD EPYC).", "HSE06 single point with a search for lower states in our DFT code (273 atoms): 607 s on 32 vCPUs (AMD EPYC).", "HSE06 relaxation of a reaction's end in our DFT code, 2 runs (273 atoms): 15 to 19 s each on one H200.", "HSE06 elastic band in our DFT code (273 atoms): 87 s on one H200.", "HSE06 single point with a search for lower states in our DFT code, 3 runs (273 atoms): 40 to 46 s each on one H200.", "HISS single point with a search for lower states in our DFT code, 3 runs (273 atoms): 72 to 83 s each on one H200.", "HISS single point with a search for lower states in our DFT code (273 atoms): 625 s on 32 vCPUs (AMD EPYC).", "r²SCAN displacements of hydrogen in our DFT code, 3 runs (273 atoms): 174 to 374 s each on 16 vCPUs (AMD EPYC, Intel Xeon)."]}